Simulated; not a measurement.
{"formula": "Cs2SnP2Se6", "space_group": "P2_1/c", "property": "the gap and the moments in a hybrid functional", "method": {"name": "a hybrid functional, starting from the crystal as relaxed in r²SCAN+rVV10", "program": "dft", "settings": {"hybrid": "r2SCAN0"}, "run_in": "r²SCAN0", "as_run": ["The DFT code calculated the crystal as relaxed in r²SCAN+rVV10, with no atom moved, in r²SCAN0, which has 25% exact exchange at every range, with the rest of exchange and correlation from r²SCAN."], "in_general": "Bands and any moments are made self-consistent in the hybrid from the ground state's magnetic order, with atoms held and without spin–orbit coupling. The less a crystal screens, the more exact exchange it needs. In our tests against 125 nonmagnetic solids' measured gaps, HSE06 was mostly nearer where PBE0 gave under 5 eV, which averaged 0.5 too wide. PBE0 was nearer above. Beyond 6.5 eV both fell short. The DFT code gives the levels and the moments, and our own scripts find the band edges among them."}, "notes": ["The DFT code calculated the crystal as relaxed in r²SCAN+rVV10, with no atom moved, in r²SCAN0, which has 25% exact exchange at every range, with the rest of exchange and correlation from r²SCAN."], "values": {"band_gap_by_r²SCAN0_in_eV": 3.6}, "structure": {"cell": {"a": 10.08, "b": 12.77, "c": 11.274, "beta": 94.26}, "sites": [["Cs", "4e", 0.1093, 0.1628, 0.1012], ["Cs", "4e", 0.3426, 0.6549, 0.8418], ["Sn", "4e", 0.2871, 0.0254, 0.7242], ["P", "4e", 0.0165, 0.0408, 0.4125], ["P", "4e", 0.4684, 0.5797, 0.4648], ["Se", "4e", -0.0038, 0.582, 0.7743], ["Se", "4e", 0.1532, 0.65, 0.1138], ["Se", "4e", 0.2073, 0.1163, 0.4279], ["Se", "4e", 0.2484, 0.564, 0.4421], ["Se", "4e", 0.4621, 0.1976, 0.91], ["Se", "4e", 0.4559, 0.0946, 0.2106]], "relaxed_in": "r²SCAN+rVV10", "starting_structure": "a measured one from the Crystallography Open Database"}, "notes_on_the_results": {"notes": ["Band gap (r²SCAN0): 3.60 eV, direct, at Γ. r²SCAN+rVV10's own gap is 2.21 eV, and direct."]}, "run_times": {"this_calculation": ["r²SCAN0 single point with band energies (44 atoms, 4 k-points, bands at 7 k-points): 3.6 min on 32 vCPUs (AMD EPYC)."]}}